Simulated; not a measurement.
{"formula": "Cu2MoO5", "space_group": "C2/m", "property": "refractive index and optical absorption", "method": {"name": "r²SCAN by independent particles, moved to HSE06's gap, without excitons, local fields, phonons or spin–orbit coupling", "program": "dft", "known_error": "We have no test on magnets, and in our tests on 54 other crystals with direct gaps over 1.2 eV, it missed the refractive index measured below the gap by 3% on average."}, "notes": ["The onsets share the error of HSE06's gap. In our tests on nine magnetic oxides of copper, HSE06's gap was always wider than the measured one, by 1.4 eV on average.", "The remaining notes are on the crystal's structure and ground state.", "r²SCAN can choose the wrong magnetic order, or give one to a crystal that really has none."], "caution": "Some of these results are doubtful; see the notes after them.", "structure": {"cell": {"a": 9.503, "b": 6.498, "c": 8.078, "beta": 121.24}, "sites": [["Cu", "4e", 0.25, 0.25, 0], ["Cu", "4i", 0.0578, 0, 0.1991], ["Mo", "4i", 0.4088, 0, 0.69], ["O", "4i", 0.1549, 0, 0.0345], ["O", "4i", 0.2585, 0, 0.4408], ["O", "4i", 0.3184, 0, 0.8298], ["O", "8j", 0.036, 0.2748, 0.7525]], "relaxed_in": "r²SCAN", "starting_structure": "a calculated one from the Open Quantum Materials Database"}, "values": {"refractive_index_at_long_wavelengths": 2.14, "electronic_permittivity": 4.56, "refractive_index_at_589_nm": 2.24, "refractive_index_at_589_nm_by_polarisation": {"at 10° from c": 2.19, "along b": 2.26, "at 41° from a": 2.27}, "birefringence_at_long_wavelengths": 0.085, "birefringence_at_589_nm": 0.089, "abbe_number": 12, "onset_of_direct_absorption_at_1_per_μm_eV": 3.19, "onset_above_band_gap_eV": 0.11, "onset_of_direct_absorption_at_10_per_μm_eV": 3.29, "direct_absorption_at_589_nm_per_μm": 0, "efficiency_of_an_ideal_solar_cell_0.5_μm_thick_by_direct_absorption_percent": 2.8}, "ground_state": {"method": "r²SCAN", "program": "dft", "energy_above_hull_meV_per_atom": 31, "magnetic_order": "antiferromagnetic", "kind_of_order_is_decided_in_this_method": false}, "notes_on_the_results": {"notes": ["Every transition is moved up by 2.10 eV, which makes the least direct gap 3.17 eV, as in HSE06. The band gap in HSE06 is 3.07 eV, and without phonons nothing is absorbed between the two.", "The transition across r²SCAN's least direct gap is weak: its Kane energy 2|p|²/m is 0.01 eV, as a mean over polarisations. No transition at that point up to 3.0 eV higher has a mean Kane energy of 1 eV.", "The polarisations' onsets lie close together: their spread, from where one reaches 1 per μm to where all do, is 0.05 eV.", "Up to 10 eV, the mean ε₂, smoothed, has peaks of 3.2 at 3.9 eV, 4.0 at 5.8 eV and 4.5 at 7.7 eV.", "Sunlight (AM1.5G) offers 1.5 mA/cm² above the band gap of 3.07 eV, of which a film 500 nm thick on a mirror, with no reflection at its front, absorbs 1.1. With only the radiative loss of a perfect absorber with that gap, a film's efficiency would be 2.8%. That is as uncertain as the absorption near the edge.", "The shift exceeds the gap that it corrects, so the strength of the absorption near the edge is uncertain. Where that absorption is strong, the index is uncertain too, even at long wavelengths. In a magnet one shift for all transitions is crude, and those within an ion's own shell, which colour many such crystals, are missing. Its magnetic order, with its orbitals, has less symmetry than the given structure, and so adds to any difference between polarisations. Domains, or warmth, would average that part out.", "The remaining notes are on the crystal's structure and ground state.", "The magnetic order is undecided, since the lowest states are too close to rank with confidence.", "The gap depends on the order: in r²SCAN and on the same k-points, another state, with a net moment of 1.0 μB per formula unit, has a gap that is 0.08 eV narrower.", "In its magnetic order, a distortion shifts atoms by up to 0.02 Å, which is averaged out in the structure that is given.", "Without a U, the gap in r²SCAN of a compound with moments on an open d shell can be several times too narrow."]}, "run_times": {"this_property": ["HSE06 single point with band energies (32 atoms, 24 k-points, bands at 3 k-points, spin-polarised): 14 min on 32 vCPUs (AMD EPYC).", "r²SCAN single point with independent-particle optics, 2 runs (32 atoms, 96 k-points, spin-polarised): 3.8 min (1 k-point for the optics, 61 empty bands) and 1.9 h (113 empty bands) on 16 vCPUs.", "Together these used 39 vCPU-hours."]}}